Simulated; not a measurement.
{"formula": "CaIr2Al10", "space_group": "Cmcm", "property": "Bader charges", "method": {"name": "r²SCAN, with Bader's analysis of the density", "program": "our DFT code", "known_error": "In our tests on over 100 crystals, our DFT code's and VASP's mean charges of an element differed by 0.01 e in the median, and by about 0.3 e at most, in perchlorates, where our DFT code's match a calculation with all the electrons."}, "notes": ["Sites are numbered by element in the order of the structure's list, and are given only where an element's atoms differ by 0.05 e or more.", "A Bader charge is not an oxidation state: in a salt it's usually smaller, and in an alloy it also counts how the atoms share the space.", "Our own script averages the atoms' charges, and gives any maximum of the density on a bond between two like atoms of a non-metal or metalloid to those atoms.", "Electrons between the atoms, as in an electride, count as an atom's unless the density has a maximum there.", "The values leave out spin–orbit coupling."], "values": {"mean_charges_e": {"Ca": 1.32, "Ir": -5.72, "Al": 1.01}, "charges_of_unlike_sites_e": {"Al1": 1.33, "Al2": 0.93, "Al3": 0.98, "Al4": 0.82, "Al5": 1.0}, "mean_basin_volumes_Å3": {"Ca": 13.2, "Ir": 40.8, "Al": 11.6}}, "structure": {"cell": {"a": 9.055, "b": 10.251, "c": 9.076}, "sites": [["Ca", "4c", 0, 0.1265, 0.25], ["Ir", "8d", 0.25, 0.25, 0], ["Al", "8e", 0.2225, 0, 0], ["Al", "8f", 0, 0.1581, 0.6018], ["Al", "8f", 0, 0.3789, 0.0531], ["Al", "8g", 0.1479, 0.6279, 0.25], ["Al", "8g", 0.2235, 0.3661, 0.25]], "relaxed_in": "r²SCAN", "starting_structure": "a calculated one from the Alexandria database"}, "ground_state": {"method": "r²SCAN", "program": "our DFT code", "energy_above_hull_meV_per_atom": 0, "magnetic_order": "none"}, "run_times": {"this_property": ["Our DFT code, r²SCAN single point with Bader charges (26 atoms, 240 k-points): 40 s on 16 vCPUs (AMD EPYC)."]}}